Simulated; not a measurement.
{"series": "Permittivity and gap: anatase TiO₂, as a (101) film under biaxial strain", "what_changes": "the strain", "about": "These values are gathered from the members' own records, and the series may have further members that aren't given here. A pair of members is compared in the methods that have both. The methods disagree on it if two put it in opposite orders, each by more than any stated margin, and it's otherwise too close to tell if one is within that margin. Signs are counted likewise. A percentage is null where the mean size is within the margin. Agreement between methods doesn't show that they're right.", "quantities": [{"quantity": "1000 over the static permittivity normal to the film", "methods_and_checks": ["DFT in VASP at 0 K, in small ordered cells, from structures that the learned potential PET-MAD proposed. Each functional has its own relaxations. A ferroelectric cell's permittivity is that of one frozen domain. So a dopant or strain that makes it more polar can lower it here, and yet raise it at room temperature, by bringing the Curie point nearer. No such permittivity has a check against measurements. Of the checks against measurements that bear on such cells, r²SCAN+rVV10 passed 1 and missed 3, as the members' records say."], "members": [{"member": "−3%", "r²SCAN+rVV10": 15.7, "PBEsol": 14.8, "LDA": 18.1}, {"member": "−2%", "r²SCAN+rVV10": 15.8, "PBEsol": 14.2, "LDA": 17.1}, {"member": "−1%", "r²SCAN+rVV10": 17.0, "PBEsol": 15.4, "LDA": 18.2}, {"member": "−0.5%", "r²SCAN+rVV10": 17.8, "PBEsol": 16.2, "LDA": 19.1}, {"member": "0%", "r²SCAN+rVV10": 18.6, "PBEsol": 17.0, "LDA": 20.1}, {"member": "+0.5%", "r²SCAN+rVV10": 19.4, "PBEsol": 17.9, "LDA": 21.1}, {"member": "+1%", "r²SCAN+rVV10": 20.2, "PBEsol": 18.7, "LDA": 22.0}, {"member": "+2%", "r²SCAN+rVV10": 21.5, "PBEsol": 20.1, "LDA": 23.6}, {"member": "+3%", "r²SCAN+rVV10": 22.6, "PBEsol": 21.4, "LDA": 25.1}], "agreement": {"margin": 0.4, "all methods": {"on_each_member's_sign": {"agree": 9, "disagree": 0}, "on_each_pair's_order": {"agree": 34, "disagree": 0, "too_close_to_tell": 2}}, "PBEsol against r²SCAN+rVV10": {"on_each_member's_sign": {"agree": 9, "disagree": 0}, "on_each_pair's_order": {"agree": 35, "disagree": 0, "too_close_to_tell": 1}, "mean_difference": -1.43, "mean_absolute_difference_as_percent_of_the_mean_size": 7.7, "mean_absolute_difference_in_changes_between_members_as_percent_of_their_mean_size": 8.5}, "LDA against r²SCAN+rVV10": {"on_each_member's_sign": {"agree": 9, "disagree": 0}, "on_each_pair's_order": {"agree": 34, "disagree": 0, "too_close_to_tell": 2}, "mean_difference": 1.76, "mean_absolute_difference_as_percent_of_the_mean_size": 9.4, "mean_absolute_difference_in_changes_between_members_as_percent_of_their_mean_size": 19.7}}}, {"quantity": "1000 over the mean static permittivity", "methods_and_checks": ["DFT in VASP at 0 K, in small ordered cells, from structures that the learned potential PET-MAD proposed. Each functional has its own relaxations. A ferroelectric cell's permittivity is that of one frozen domain. So a dopant or strain that makes it more polar can lower it here, and yet raise it at room temperature, by bringing the Curie point nearer. No such permittivity has a check against measurements. Of the checks against measurements that bear on such cells, r²SCAN+rVV10 passed 1 and missed 3, as the members' records say."], "members": [{"member": "−3%", "r²SCAN+rVV10": 24.4, "PBEsol": 23.1, "LDA": 26.7}, {"member": "−2%", "r²SCAN+rVV10": 22.9, "PBEsol": 21.1, "LDA": 24.2}, {"member": "−1%", "r²SCAN+rVV10": 22.0, "PBEsol": 20.2, "LDA": 23.2}, {"member": "−0.5%", "r²SCAN+rVV10": 21.5, "PBEsol": 19.8, "LDA": 22.9}, {"member": "0%", "r²SCAN+rVV10": 21.0, "PBEsol": 19.3, "LDA": 22.4}, {"member": "+0.5%", "r²SCAN+rVV10": 20.3, "PBEsol": 18.6, "LDA": 21.8}, {"member": "+1%", "r²SCAN+rVV10": 19.4, "PBEsol": 17.8, "LDA": 21.1}, {"member": "+2%", "r²SCAN+rVV10": 17.3, "PBEsol": 15.4, "LDA": 19.0}, {"member": "+3%", "r²SCAN+rVV10": 14.1, "PBEsol": 11.8, "LDA": 15.9}], "agreement": {"margin": 0.4, "all methods": {"on_each_member's_sign": {"agree": 9, "disagree": 0}, "on_each_pair's_order": {"agree": 35, "disagree": 0, "too_close_to_tell": 1}}, "PBEsol against r²SCAN+rVV10": {"on_each_member's_sign": {"agree": 9, "disagree": 0}, "on_each_pair's_order": {"agree": 35, "disagree": 0, "too_close_to_tell": 1}, "mean_difference": -1.76, "mean_absolute_difference_as_percent_of_the_mean_size": 8.6, "mean_absolute_difference_in_changes_between_members_as_percent_of_their_mean_size": 8.1}, "LDA against r²SCAN+rVV10": {"on_each_member's_sign": {"agree": 9, "disagree": 0}, "on_each_pair's_order": {"agree": 35, "disagree": 0, "too_close_to_tell": 1}, "mean_difference": 1.59, "mean_absolute_difference_as_percent_of_the_mean_size": 7.8, "mean_absolute_difference_in_changes_between_members_as_percent_of_their_mean_size": 10.6}}}, {"quantity": "the permittivity between fields of ±1 MV/cm normal to the film", "methods_and_checks": ["DFT in VASP at 0 K, in small ordered cells, from structures that the learned potential PET-MAD proposed. Each functional has its own relaxations. Of the checks against measurements that bear on such cells, r²SCAN+rVV10 passed none and missed 1, as the members' records say."], "members": [{"member": "−3%", "r²SCAN+rVV10": 63.2, "PBEsol": 66.7, "LDA": 55.0}, {"member": "−2%", "r²SCAN+rVV10": 62.6, "PBEsol": 69.0, "LDA": 58.2}, {"member": "−1%", "r²SCAN+rVV10": 58.3, "PBEsol": 64.4, "LDA": 54.7}, {"member": "−0.5%", "r²SCAN+rVV10": 55.7, "PBEsol": 61.2, "LDA": 52.1}, {"member": "0%", "r²SCAN+rVV10": 53.4, "PBEsol": 58.3, "LDA": 49.6}, {"member": "+0.5%", "r²SCAN+rVV10": 51.2, "PBEsol": 55.6, "LDA": 47.3}, {"member": "+1%", "r²SCAN+rVV10": 49.5, "PBEsol": 53.2, "LDA": 45.4}, {"member": "+2%", "r²SCAN+rVV10": 46.4, "PBEsol": 49.4, "LDA": 42.2}, {"member": "+3%", "r²SCAN+rVV10": 44.1, "PBEsol": 46.5, "LDA": 39.8}], "agreement": {"margin": 1.7, "all methods": {"on_each_member's_sign": {"agree": 9, "disagree": 0}, "on_each_pair's_order": {"agree": 33, "disagree": 0, "too_close_to_tell": 3}}, "PBEsol against r²SCAN+rVV10": {"on_each_member's_sign": {"agree": 9, "disagree": 0}, "on_each_pair's_order": {"agree": 34, "disagree": 0, "too_close_to_tell": 2}, "mean_difference": 4.43, "mean_absolute_difference_as_percent_of_the_mean_size": 8.2, "mean_absolute_difference_in_changes_between_members_as_percent_of_their_mean_size": 20.7}, "LDA against r²SCAN+rVV10": {"on_each_member's_sign": {"agree": 9, "disagree": 0}, "on_each_pair's_order": {"agree": 33, "disagree": 0, "too_close_to_tell": 3}, "mean_difference": -4.46, "mean_absolute_difference_as_percent_of_the_mean_size": 8.3, "mean_absolute_difference_in_changes_between_members_as_percent_of_their_mean_size": 15.0}}}, {"quantity": "the gap, in eV", "methods_and_checks": ["DFT in VASP at 0 K, in small ordered cells, from structures that the learned potential PET-MAD proposed. Each functional has its own relaxations, but for the hybrids and any G₀W₀, which are on the r²SCAN+rVV10 structures. Of the checks against measurements that bear on such cells, HSE06 passed 1 and missed none, as the members' records say."], "members": [{"member": "−3%", "r²SCAN+rVV10": 2.63, "PBEsol": 2.26, "LDA": 2.27, "HSE06": 3.78, "dielectric-dependent hybrid": 3.6, "G₀W₀": 4.01}, {"member": "−2%", "r²SCAN+rVV10": 2.56, "PBEsol": 2.17, "LDA": 2.15, "HSE06": 3.71, "dielectric-dependent hybrid": 3.52, "G₀W₀": 3.91}, {"member": "−1%", "r²SCAN+rVV10": 2.54, "PBEsol": 2.14, "LDA": 2.11, "HSE06": 3.69, "dielectric-dependent hybrid": 3.5}, {"member": "−0.5%", "r²SCAN+rVV10": 2.54, "PBEsol": 2.14, "LDA": 2.11, "HSE06": 3.69, "dielectric-dependent hybrid": 3.5}, {"member": "0%", "r²SCAN+rVV10": 2.55, "PBEsol": 2.14, "LDA": 2.11, "HSE06": 3.69, "dielectric-dependent hybrid": 3.5}, {"member": "+0.5%", "r²SCAN+rVV10": 2.55, "PBEsol": 2.14, "LDA": 2.12, "HSE06": 3.69, "dielectric-dependent hybrid": 3.5, "G₀W₀": 3.87}, {"member": "+1%", "r²SCAN+rVV10": 2.55, "PBEsol": 2.15, "LDA": 2.12, "HSE06": 3.7, "dielectric-dependent hybrid": 3.5}, {"member": "+2%", "r²SCAN+rVV10": 2.57, "PBEsol": 2.17, "LDA": 2.15, "HSE06": 3.71, "dielectric-dependent hybrid": 3.52, "G₀W₀": 3.89}, {"member": "+3%", "r²SCAN+rVV10": 2.6, "PBEsol": 2.2, "LDA": 2.18, "HSE06": 3.72, "dielectric-dependent hybrid": 3.54}], "agreement": {"margin": 0.02, "all methods": {"on_each_member's_sign": {"agree": 9, "disagree": 0}, "on_each_pair's_order": {"agree": 12, "disagree": 0, "too_close_to_tell": 24}}, "PBEsol against r²SCAN+rVV10": {"on_each_member's_sign": {"agree": 9, "disagree": 0}, "on_each_pair's_order": {"agree": 17, "disagree": 0, "too_close_to_tell": 19}, "mean_difference": -0.398, "mean_absolute_difference_as_percent_of_the_mean_size": 15.5, "mean_absolute_difference_in_changes_between_members_as_percent_of_their_mean_size": 37.3}, "LDA against r²SCAN+rVV10": {"on_each_member's_sign": {"agree": 9, "disagree": 0}, "on_each_pair's_order": {"agree": 17, "disagree": 0, "too_close_to_tell": 19}, "mean_difference": -0.419, "mean_absolute_difference_as_percent_of_the_mean_size": 16.3, "mean_absolute_difference_in_changes_between_members_as_percent_of_their_mean_size": 69.5}, "HSE06 against r²SCAN+rVV10": {"on_each_member's_sign": {"agree": 9, "disagree": 0}, "on_each_pair's_order": {"agree": 12, "disagree": 0, "too_close_to_tell": 24}, "mean_difference": 1.14, "mean_absolute_difference_as_percent_of_the_mean_size": 44.6, "mean_absolute_difference_in_changes_between_members_as_percent_of_their_mean_size": 30.5}, "dielectric-dependent hybrid against r²SCAN+rVV10": {"on_each_member's_sign": {"agree": 9, "disagree": 0}, "on_each_pair's_order": {"agree": 13, "disagree": 0, "too_close_to_tell": 23}, "mean_difference": 0.954, "mean_absolute_difference_as_percent_of_the_mean_size": 37.2, "mean_absolute_difference_in_changes_between_members_as_percent_of_their_mean_size": 30.5}, "G₀W₀ against r²SCAN+rVV10": {"on_each_member's_sign": {"agree": 4, "disagree": 0}, "on_each_pair's_order": {"agree": 3, "disagree": 0, "too_close_to_tell": 3}, "mean_difference": 1.34, "mean_absolute_difference_as_percent_of_the_mean_size": 52.1, "mean_absolute_difference_in_changes_between_members_as_percent_of_their_mean_size": 84.0}}}]}